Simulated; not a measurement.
{"formula": "Ba2GaSbO", "space_group": "P2_1/m", "property": "Bader charges", "method": {"name": "r²SCAN+rVV10, with Bader's analysis of the density", "program": "our DFT code", "known_error": "In our tests on over 100 crystals, our DFT code's and VASP's mean charges of an element differed by 0.01 e in the median, and by about 0.3 e at most, in perchlorates, where our DFT code's match a calculation with all the electrons."}, "notes": ["Sites are numbered by element in the order of the structure's list, and are given only where an element's atoms differ by 0.05 e or more.", "A Bader charge is not an oxidation state: in a salt it's usually smaller, and in an alloy it also counts how the atoms share the space.", "Our own script averages the atoms' charges, and gives any maximum of the density on a bond between two like atoms of a non-metal or metalloid to those atoms.", "The values leave out spin–orbit coupling."], "caution": "The crystal's structure or ground state is in some doubt; see the notes after the results.", "values": {"mean_charges_e": {"Ba": 1.35, "Ga": 0.11, "Sb": -1.42, "O": -1.39}, "charges_of_unlike_sites_e": {"Ba1": 1.3, "Ba2": 1.4}, "mean_basin_volumes_Å3": {"Ba": 29.3, "Ga": 26.4, "Sb": 46.8, "O": 17.4}}, "structure": {"cell": {"a": 6.807, "b": 4.539, "c": 9.98, "beta": 104.46}, "sites": [["Ba", "2e", 0.1864, 0.25, 0.4088], ["Ba", "2e", 0.7045, 0.25, 0.9135], ["Ga", "2e", 0.649, 0.25, 0.3235], ["Sb", "2e", 0.1736, 0.25, 0.7881], ["O", "2e", 0.3729, 0.25, 0.2205]], "relaxed_in": "r²SCAN+rVV10", "starting_structure": "a calculated one from the Alexandria database"}, "ground_state": {"method": "r²SCAN+rVV10", "program": "our DFT code", "energy_above_hull_meV_per_atom": 60, "magnetic_order": "none"}, "notes_on_the_results": {"notes": ["The remaining notes are on the crystal's structure and ground state.", "In r²SCAN+rVV10, a gap as narrow as this crystal's is often half the real one, or less."]}, "run_times": {"this_property": ["Our DFT code, r²SCAN+rVV10 single point with Bader charges (10 atoms, 120 k-points): 28 s on 4 vCPUs (AMD EPYC)."]}}